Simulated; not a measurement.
{"formula": "Hf15SiO32", "space_group": "P1", "property": "electric field gradients and quadrupole couplings", "method": {"name": "r²SCAN", "program": "dft", "known_error": "In our tests on 74 crystals, 83 quadrupole couplings of various elements lay typically 10% from the measured ones, and within 25% four times in five, though small ones can be far off."}, "notes": ["The gradients are for atoms at rest. Vzz is the tensor's principal value of largest size. A coupling is the size of eQVzz/h, for the isotope's tabulated quadrupole moment Q (Stone, IAEA, INDC(NDS)-0833, 2021). A site's number counts its element's sites in the structure's order.", "Spin–orbit coupling is left out, which can move the gradients at and beside Hf. In our tests it moved some heavy elements' by next to nothing, and Bi's in Bi₂Se₃ by over half.", "The remaining notes are on the crystal's structure and ground state.", "The gap in r²SCAN is typically 20 to 30% too narrow, by our tests."], "caution": "Some of these results are doubtful; see the notes after them.", "structure": {"cell": {"a": 6.767, "b": 7.937, "c": 10.221, "alpha": 90.15, "beta": 90.93, "gamma": 92.72}, "sites": [["Hf", "1a", 0, 0, 0], ["Hf", "1a", 0.0004, 0.0068, 0.5012], ["Hf", "1a", 0.0176, 0.4348, 0.0468], ["Hf", "1a", 0.243, 0.7469, 0.7912], ["Hf", "1a", 0.2538, 0.7452, 0.2986], ["Hf", "1a", 0.2606, 0.1942, 0.7528], ["Hf", "1a", 0.2766, 0.1834, 0.2528], ["Hf", "1a", 0.5017, 0.5012, 0.0059], ["Hf", "1a", 0.5038, 0.4979, 0.5094], ["Hf", "1a", 0.5158, 0.9389, 0.0429], ["Hf", "1a", 0.5177, 0.9429, 0.5458], ["Hf", "1a", 0.7493, 0.2602, 0.7903], ["Hf", "1a", 0.7557, 0.6879, 0.7518], ["Hf", "1a", 0.7674, 0.2554, 0.3016], ["Hf", "1a", 0.7697, 0.6921, 0.2535], ["Si", "1a", 0.0491, 0.4481, 0.547], ["O", "1a", 0.0291, 0.598, 0.6672], ["O", "1a", 0.041, 0.2286, 0.8902], ["O", "1a", 0.0492, 0.6167, 0.1842], ["O", "1a", 0.0579, 0.2213, 0.3889], ["O", "1a", 0.2062, 0.9659, 0.6495], ["O", "1a", 0.2069, 0.5611, 0.4396], ["O", "1a", 0.2175, 0.5634, 0.9283], ["O", "1a", 0.2222, 0.9548, 0.1463], ["O", "1a", 0.2774, 0.375, 0.61], ["O", "1a", 0.2913, 0.9779, 0.8997], ["O", "1a", 0.3007, 0.3692, 0.1188], ["O", "1a", 0.3034, 0.9762, 0.402], ["O", "1a", 0.459, 0.7196, 0.6476], ["O", "1a", 0.4643, 0.3117, 0.8737], ["O", "1a", 0.471, 0.7085, 0.1516], ["O", "1a", 0.4845, 0.3228, 0.3678], ["O", "1a", 0.5387, 0.7285, 0.894], ["O", "1a", 0.5389, 0.1295, 0.6762], ["O", "1a", 0.549, 0.7173, 0.3966], ["O", "1a", 0.5577, 0.1173, 0.1829], ["O", "1a", 0.6644, 0.4621, 0.6736], ["O", "1a", 0.7185, 0.0649, 0.9257], ["O", "1a", 0.7205, 0.0631, 0.4273], ["O", "1a", 0.7227, 0.4581, 0.159], ["O", "1a", 0.7929, 0.4811, 0.9108], ["O", "1a", 0.7967, 0.8785, 0.6213], ["O", "1a", 0.7996, 0.8634, 0.1129], ["O", "1a", 0.8336, 0.4637, 0.4429], ["O", "1a", 0.9608, 0.2512, 0.6352], ["O", "1a", 0.9696, 0.8095, 0.8649], ["O", "1a", 0.9719, 0.2052, 0.147], ["O", "1a", 0.9743, 0.8193, 0.3681]], "relaxed_in": "r²SCAN", "starting_structure": "a calculated one from the Open Quantum Materials Database"}, "values": {"sites": {"Hf1": {"Vzz_1e21_V_per_m2": 7.87, "asymmetry": 0.43, "isotope": "177Hf", "quadrupole_coupling_size_MHz": 641, "highest_NQR_line_MHz": 135}, "Hf2": {"Vzz_1e21_V_per_m2": 20.4, "asymmetry": 0.75, "isotope": "177Hf", "quadrupole_coupling_size_MHz": 1664, "highest_NQR_line_MHz": 335}, "Hf3": {"Vzz_1e21_V_per_m2": 13.7, "asymmetry": 0.72, "isotope": "177Hf", "quadrupole_coupling_size_MHz": 1117, "highest_NQR_line_MHz": 226}, "Hf4": {"Vzz_1e21_V_per_m2": -21.5, "asymmetry": 0.32, "isotope": "177Hf", "quadrupole_coupling_size_MHz": 1750, "highest_NQR_line_MHz": 371}, "Hf5": {"Vzz_1e21_V_per_m2": 17.6, "asymmetry": 0.48, "isotope": "177Hf", "quadrupole_coupling_size_MHz": 1434, "highest_NQR_line_MHz": 300}, "Hf6": {"Vzz_1e21_V_per_m2": 14.8, "asymmetry": 0.66, "isotope": "177Hf", "quadrupole_coupling_size_MHz": 1207, "highest_NQR_line_MHz": 247}, "Hf7": {"Vzz_1e21_V_per_m2": -15.5, "asymmetry": 0.51, "isotope": "177Hf", "quadrupole_coupling_size_MHz": 1264, "highest_NQR_line_MHz": 264}, "Hf8": {"Vzz_1e21_V_per_m2": 11.3, "asymmetry": 0.44, "isotope": "177Hf", "quadrupole_coupling_size_MHz": 921, "highest_NQR_line_MHz": 193}, "Hf9": {"Vzz_1e21_V_per_m2": -24.2, "asymmetry": 0.54, "isotope": "177Hf", "quadrupole_coupling_size_MHz": 1973, "highest_NQR_line_MHz": 410}, "Hf10": {"Vzz_1e21_V_per_m2": 14.7, "asymmetry": 0.35, "isotope": "177Hf", "quadrupole_coupling_size_MHz": 1195, "highest_NQR_line_MHz": 253}, "Hf11": {"Vzz_1e21_V_per_m2": 18.9, "asymmetry": 0.46, "isotope": "177Hf", "quadrupole_coupling_size_MHz": 1538, "highest_NQR_line_MHz": 322}, "Hf12": {"Vzz_1e21_V_per_m2": 17.5, "asymmetry": 0.81, "isotope": "177Hf", "quadrupole_coupling_size_MHz": 1424, "highest_NQR_line_MHz": 283}, "Hf13": {"Vzz_1e21_V_per_m2": -24.6, "asymmetry": 0.64, "isotope": "177Hf", "quadrupole_coupling_size_MHz": 2002, "highest_NQR_line_MHz": 411}, "Hf14": {"Vzz_1e21_V_per_m2": 15.5, "asymmetry": 0.29, "isotope": "177Hf", "quadrupole_coupling_size_MHz": 1264, "highest_NQR_line_MHz": 269}, "Hf15": {"Vzz_1e21_V_per_m2": 28.0, "asymmetry": 0.36, "isotope": "177Hf", "quadrupole_coupling_size_MHz": 2285, "highest_NQR_line_MHz": 483}, "Si": {"Vzz_1e21_V_per_m2": 2.18, "asymmetry": 0.61}, "O1": {"Vzz_1e21_V_per_m2": 7.29, "asymmetry": 0.46, "Vzz_axis": "towards a neighbouring Si", "isotope": "17O", "quadrupole_coupling_size_MHz": 4.51, "highest_NQR_line_MHz": 1.3}, "O2": {"Vzz_1e21_V_per_m2": 1.69, "asymmetry": 0.37, "Vzz_axis": "at 62° to its shortest bond (to Hf)", "isotope": "17O", "quadrupole_coupling_size_MHz": 1.05, "highest_NQR_line_MHz": 0.305}, "O3": {"Vzz_1e21_V_per_m2": 1.15, "asymmetry": 0.78, "Vzz_axis": "at 17° to its shortest bond (to Hf)", "isotope": "17O", "quadrupole_coupling_size_MHz": 0.713, "highest_NQR_line_MHz": 0.196}, "O4": {"Vzz_1e21_V_per_m2": 1.66, "asymmetry": 0.24, "Vzz_axis": "at 47° to its shortest bond (to Hf)", "isotope": "17O", "quadrupole_coupling_size_MHz": 1.03, "highest_NQR_line_MHz": 0.304}, "O5": {"Vzz_1e21_V_per_m2": 1.56, "asymmetry": 0.34, "Vzz_axis": "at 68° to its shortest bond (to Hf)", "isotope": "17O", "quadrupole_coupling_size_MHz": 0.966, "highest_NQR_line_MHz": 0.284}, "O6": {"Vzz_1e21_V_per_m2": 6.16, "asymmetry": 0.17, "Vzz_axis": "towards a neighbouring Si", "isotope": "17O", "quadrupole_coupling_size_MHz": 3.81, "highest_NQR_line_MHz": 1.14}, "O7": {"Vzz_1e21_V_per_m2": 1.41, "asymmetry": 0.61, "Vzz_axis": "at 18° to its shortest bond (to Hf)", "isotope": "17O", "quadrupole_coupling_size_MHz": 0.874, "highest_NQR_line_MHz": 0.247}, "O8": {"Vzz_1e21_V_per_m2": 1.61, "asymmetry": 0.61, "Vzz_axis": "at 61° to its shortest bond (to Hf)", "isotope": "17O", "quadrupole_coupling_size_MHz": 0.996, "highest_NQR_line_MHz": 0.281}, "O9": {"Vzz_1e21_V_per_m2": 3.49, "asymmetry": 0.46, "Vzz_axis": "towards a neighbouring Si", "isotope": "17O", "quadrupole_coupling_size_MHz": 2.16, "highest_NQR_line_MHz": 0.624}, "O10": {"Vzz_1e21_V_per_m2": 1.29, "asymmetry": 0.03, "Vzz_axis": "at 70° to its shortest bond (to Hf)", "isotope": "17O", "quadrupole_coupling_size_MHz": 0.799, "highest_NQR_line_MHz": 0.24}, "O11": {"Vzz_1e21_V_per_m2": 1.07, "asymmetry": 0.5, "Vzz_axis": "at 15° to its shortest bond (to Hf)", "isotope": "17O", "quadrupole_coupling_size_MHz": 0.664, "highest_NQR_line_MHz": 0.191}, "O12": {"Vzz_1e21_V_per_m2": 1.37, "asymmetry": 0.35, "Vzz_axis": "at 75° to its shortest bond (to Hf)", "isotope": "17O", "quadrupole_coupling_size_MHz": 0.846, "highest_NQR_line_MHz": 0.248}, "O13": {"Vzz_1e21_V_per_m2": -1.63, "asymmetry": 0.33, "Vzz_axis": "at 37° to its shortest bond (to Hf)", "isotope": "17O", "quadrupole_coupling_size_MHz": 1.01, "highest_NQR_line_MHz": 0.296}, "O14": {"Vzz_1e21_V_per_m2": -1.58, "asymmetry": 0.84, "Vzz_axis": "at 76° to its shortest bond (to Hf)", "isotope": "17O", "quadrupole_coupling_size_MHz": 0.978, "highest_NQR_line_MHz": 0.265}, "O15": {"Vzz_1e21_V_per_m2": 1.15, "asymmetry": 0.82, "Vzz_axis": "at 66° to its shortest bond (to Hf)", "isotope": "17O", "quadrupole_coupling_size_MHz": 0.713, "highest_NQR_line_MHz": 0.194}, "O16": {"Vzz_1e21_V_per_m2": -1.47, "asymmetry": 0.78, "Vzz_axis": "at 89° to its shortest bond (to Hf)", "isotope": "17O", "quadrupole_coupling_size_MHz": 0.91, "highest_NQR_line_MHz": 0.249}, "O17": {"Vzz_1e21_V_per_m2": 0.99, "asymmetry": 0.3, "Vzz_axis": "at 58° to its shortest bond (to Hf)", "isotope": "17O", "quadrupole_coupling_size_MHz": 0.612, "highest_NQR_line_MHz": 0.181}, "O18": {"Vzz_1e21_V_per_m2": -1.12, "asymmetry": 0.88, "Vzz_axis": "at 72° to its shortest bond (to Hf)", "isotope": "17O", "quadrupole_coupling_size_MHz": 0.695, "highest_NQR_line_MHz": 0.187}, "O19": {"Vzz_1e21_V_per_m2": -1.37, "asymmetry": 0.77, "Vzz_axis": "at 49° to its shortest bond (to Hf)", "isotope": "17O", "quadrupole_coupling_size_MHz": 0.847, "highest_NQR_line_MHz": 0.233}, "O20": {"Vzz_1e21_V_per_m2": 1.41, "asymmetry": 0.61, "Vzz_axis": "at 22° to its shortest bond (to Hf)", "isotope": "17O", "quadrupole_coupling_size_MHz": 0.876, "highest_NQR_line_MHz": 0.247}, "O21": {"Vzz_1e21_V_per_m2": -3.85, "asymmetry": 0.3, "Vzz_axis": "at 85° to its shortest bond (to Hf)", "isotope": "17O", "quadrupole_coupling_size_MHz": 2.39, "highest_NQR_line_MHz": 0.703}, "O22": {"Vzz_1e21_V_per_m2": 1.35, "asymmetry": 0.47, "Vzz_axis": "at 37° to its shortest bond (to Hf)", "isotope": "17O", "quadrupole_coupling_size_MHz": 0.839, "highest_NQR_line_MHz": 0.242}, "O23": {"Vzz_1e21_V_per_m2": 1.34, "asymmetry": 0.48, "Vzz_axis": "at 20° to its shortest bond (to Hf)", "isotope": "17O", "quadrupole_coupling_size_MHz": 0.827, "highest_NQR_line_MHz": 0.238}, "O24": {"Vzz_1e21_V_per_m2": 1.53, "asymmetry": 0.94, "Vzz_axis": "at 86° to its shortest bond (to Hf)", "isotope": "17O", "quadrupole_coupling_size_MHz": 0.95, "highest_NQR_line_MHz": 0.254}, "O25": {"Vzz_1e21_V_per_m2": 1.24, "asymmetry": 0.59, "Vzz_axis": "at 71° to its shortest bond (to Hf)", "isotope": "17O", "quadrupole_coupling_size_MHz": 0.766, "highest_NQR_line_MHz": 0.217}, "O26": {"Vzz_1e21_V_per_m2": 1.42, "asymmetry": 0.28, "Vzz_axis": "at 16° to its shortest bond (to Hf)", "isotope": "17O", "quadrupole_coupling_size_MHz": 0.882, "highest_NQR_line_MHz": 0.261}, "O27": {"Vzz_1e21_V_per_m2": 1.81, "asymmetry": 0.49, "Vzz_axis": "towards a neighbouring Hf", "isotope": "17O", "quadrupole_coupling_size_MHz": 1.12, "highest_NQR_line_MHz": 0.322}, "O28": {"Vzz_1e21_V_per_m2": 7.46, "asymmetry": 0.11, "Vzz_axis": "towards a neighbouring Si", "isotope": "17O", "quadrupole_coupling_size_MHz": 4.62, "highest_NQR_line_MHz": 1.38}, "O29": {"Vzz_1e21_V_per_m2": 5.76, "asymmetry": 0.43, "Vzz_axis": "at 13° to its shortest bond (to Si)", "isotope": "17O", "quadrupole_coupling_size_MHz": 3.56, "highest_NQR_line_MHz": 1.03}, "O30": {"Vzz_1e21_V_per_m2": 1.96, "asymmetry": 0.76, "Vzz_axis": "at 17° to its shortest bond (to Hf)", "isotope": "17O", "quadrupole_coupling_size_MHz": 1.21, "highest_NQR_line_MHz": 0.334}, "O31": {"Vzz_1e21_V_per_m2": 1.32, "asymmetry": 0.68, "Vzz_axis": "towards a neighbouring Hf", "isotope": "17O", "quadrupole_coupling_size_MHz": 0.816, "highest_NQR_line_MHz": 0.227}, "O32": {"Vzz_1e21_V_per_m2": 1.31, "asymmetry": 0.97, "isotope": "17O", "quadrupole_coupling_size_MHz": 0.813, "highest_NQR_line_MHz": 0.216}}}, "ground_state": {"method": "r²SCAN", "program": "dft", "energy_above_hull_meV_per_atom": 51, "magnetic_order": "none"}, "notes_on_the_results": {"notes": ["By Löwdin's projections, O1's p orbital along the axis of Vzz holds 1.59 electrons, and the two across it 1.76 each on average; O28's p orbital along the axis of Vzz holds 1.58 electrons, and the two across it 1.75 each on average; O6's p orbital along the axis of Vzz holds 1.59 electrons, and the two across it 1.73 each on average. These counts move charge from anions to cations, so they compare only between sites with like neighbours, and to about 0.03 electron. In our tests an imbalance of under 0.2 electron followed the gradient poorly.", "Where the asymmetry is near 1, Vzz's sign and axis say little."]}, "run_times": {"this_property": ["r²SCAN single point with electric field gradients (48 atoms, 72 k-points): 75 s on 16 vCPUs (AMD EPYC).", "r²SCAN single point (48 atoms, 72 k-points): 2.4 min on 16 vCPUs (AMD EPYC).", "Together these used 59 vCPU-minutes."]}}